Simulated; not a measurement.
{"series": "on amorphous SiO₂ with 4.1 OH per nm²: first a precursor of Si binds at O–H and loses Cl as HCl; then the grafted group loses Cl as HCl to another O–H; and in this step the grafted group loses Cl as HCl to another O–H", "what_changes": "the rest of the precursor", "about": "These values are gathered from the members' own records, and the series may have further members that aren't given here. A pair of members is compared in the methods that have both. The methods disagree on it if two put it in opposite orders, each by more than any stated margin, and it's otherwise too close to tell if one is within that margin. Signs are counted likewise. A percentage is null where the mean size is within the margin. Agreement between methods doesn't show that they're right.", "quantities": [{"quantity": "the barrier from the lowest earlier minimum on the surface to the saddle, in eV", "methods_and_checks": ["Plane-wave PAW DFT on slabs in the DFT code, with no zero-point terms. A learned potential proposed the structures, r²SCAN+rVV10 converged them, and any other method is a single point on those. This sort of step missed our check against measurements. Against 4 measured apparent activation energies, of silanes with silica's OH and of water with Al–CH₃, with zero-point terms added, r²SCAN+rVV10 was off by 0.27 eV on average (31% of their mean size), and too low in 2. On the same structures the error was 0.26 eV (30%) in HSE06-D3(BJ), 0.28 eV (33%) in rev-vdW-DF2, 0.48 eV (56%) in RPBE. Of 5 differences over 0.3 eV between those cases, r²SCAN+rVV10 had the right sign in 3, and was off by 0.45 eV (55%) on average. One reference was measured in supercritical CO₂, and one is our slope through two measured rates. No barrier of a metal precursor, or on a nitride, was checked. As a rough test of energies, one molecule's ligand exchanges in r²SCAN+rVV10 released this share of a whole cycle's measured heat, which includes the film's condensation: 72% for Al₂O₃. RPBE has no dispersion term, so can put a state that dispersion binds, as it does a large adsorbed molecule, far too high. The methods' agreement is therefore also counted without it. A value “on a cluster” is a hybrid's on the slab, corrected to the named method on a cluster that is cut from it, and so isn't independent of that hybrid's."], "members": [{"member": "SiCl₄", "note": "Its own record lists a doubt. Its step draws two distant sites together, and its energies may be far lower at a closer pair. Its first exchange was kept to paired silanols, and so may be at another site than that exchange's own record has. It lies at whichever site of one amorphous patch its own search chose, so a difference from another member can be that of their sites.", "r²SCAN+rVV10": 1.96, "CCSD(T) on a cluster": 2.11, "HSE06-D3(BJ)": 2.05, "rev-vdW-DF2": 1.89, "RPBE": 2.22, "ωB97M-V": 2.03}, {"member": "SiHCl₃", "note": "Its own record lists a doubt. Its step draws two distant sites together, and its energies may be far lower at a closer pair. Its first exchange was kept to paired silanols, and so may be at another site than that exchange's own record has. It lies at whichever site of one amorphous patch its own search chose, so a difference from another member can be that of their sites.", "r²SCAN+rVV10": 2.16, "CCSD(T) on a cluster": 2.31, "HSE06-D3(BJ)": 2.24, "rev-vdW-DF2": 2.02, "RPBE": 2.36, "ωB97M-V": 2.27}, {"member": "Si₂Cl₆", "note": "Its own record lists a doubt. Its step draws two distant sites together, and its energies may be far lower at a closer pair. Its first exchange was kept to paired silanols, and so may be at another site than that exchange's own record has. It lies at whichever site of one amorphous patch its own search chose, so a difference from another member can be that of their sites.", "r²SCAN+rVV10": 2.76, "CCSD(T) on a cluster": 2.92, "HSE06-D3(BJ)": 2.96, "rev-vdW-DF2": 2.65, "RPBE": 2.72, "ωB97M-V": 2.84}], "agreement": {"margin": 0.03, "all methods but CCSD(T) on a cluster and RPBE": {"on_each_member's_sign": {"agree": 3, "disagree": 0}, "on_each_pair's_order": {"agree": 3, "disagree": 0}}, "all methods": {"on_each_member's_sign": {"agree": 3, "disagree": 0}, "on_each_pair's_order": {"agree": 3, "disagree": 0}}, "HSE06-D3(BJ) against r²SCAN+rVV10": {"on_each_member's_sign": {"agree": 3, "disagree": 0}, "on_each_pair's_order": {"agree": 3, "disagree": 0}, "mean_difference": 0.123, "mean_absolute_difference_as_percent_of_the_mean_size": 5.4, "mean_absolute_difference_in_changes_between_members_as_percent_of_their_mean_size": 15.0}, "rev-vdW-DF2 against r²SCAN+rVV10": {"on_each_member's_sign": {"agree": 3, "disagree": 0}, "on_each_pair's_order": {"agree": 3, "disagree": 0}, "mean_difference": -0.107, "mean_absolute_difference_as_percent_of_the_mean_size": 4.7, "mean_absolute_difference_in_changes_between_members_as_percent_of_their_mean_size": 8.8}, "ωB97M-V against r²SCAN+rVV10": {"on_each_member's_sign": {"agree": 3, "disagree": 0}, "on_each_pair's_order": {"agree": 3, "disagree": 0}, "mean_difference": 0.0867, "mean_absolute_difference_as_percent_of_the_mean_size": 3.8, "mean_absolute_difference_in_changes_between_members_as_percent_of_their_mean_size": 5.0}, "CCSD(T) on a cluster against r²SCAN+rVV10": {"on_each_member's_sign": {"agree": 3, "disagree": 0}, "on_each_pair's_order": {"agree": 3, "disagree": 0}, "mean_difference": 0.153, "mean_absolute_difference_as_percent_of_the_mean_size": 6.7, "mean_absolute_difference_in_changes_between_members_as_percent_of_their_mean_size": 1.3}, "RPBE against r²SCAN+rVV10": {"on_each_member's_sign": {"agree": 3, "disagree": 0}, "on_each_pair's_order": {"agree": 3, "disagree": 0}, "mean_difference": 0.14, "mean_absolute_difference_as_percent_of_the_mean_size": 7.3, "mean_absolute_difference_in_changes_between_members_as_percent_of_their_mean_size": 37.5}}}, {"quantity": "the largest rise on the whole way from the reactants to the products, any desorption included, in eV", "methods_and_checks": ["Plane-wave PAW DFT on slabs in the DFT code, with no zero-point terms. A learned potential proposed the structures, r²SCAN+rVV10 converged them, and any other method is a single point on those. This sort of step missed our check against measurements. Against 4 measured apparent activation energies, of silanes with silica's OH and of water with Al–CH₃, with zero-point terms added, r²SCAN+rVV10 was off by 0.27 eV on average (31% of their mean size), and too low in 2. On the same structures the error was 0.26 eV (30%) in HSE06-D3(BJ), 0.28 eV (33%) in rev-vdW-DF2, 0.48 eV (56%) in RPBE. Of 5 differences over 0.3 eV between those cases, r²SCAN+rVV10 had the right sign in 3, and was off by 0.45 eV (55%) on average. One reference was measured in supercritical CO₂, and one is our slope through two measured rates. No barrier of a metal precursor, or on a nitride, was checked. As a rough test of energies, one molecule's ligand exchanges in r²SCAN+rVV10 released this share of a whole cycle's measured heat, which includes the film's condensation: 72% for Al₂O₃. RPBE has no dispersion term, so can put a state that dispersion binds, as it does a large adsorbed molecule, far too high. The methods' agreement is therefore also counted without it. A value “on a cluster” is a hybrid's on the slab, corrected to the named method on a cluster that is cut from it, and so isn't independent of that hybrid's."], "members": [{"member": "SiCl₄", "note": "Its own record lists a doubt. Its step draws two distant sites together, and its energies may be far lower at a closer pair. Its first exchange was kept to paired silanols, and so may be at another site than that exchange's own record has. It lies at whichever site of one amorphous patch its own search chose, so a difference from another member can be that of their sites.", "r²SCAN+rVV10": 1.96, "CCSD(T) on a cluster": 2.11, "HSE06-D3(BJ)": 2.05, "rev-vdW-DF2": 1.89, "RPBE": 2.22, "ωB97M-V": 2.03}, {"member": "SiHCl₃", "note": "Its own record lists a doubt. Its step draws two distant sites together, and its energies may be far lower at a closer pair. Its first exchange was kept to paired silanols, and so may be at another site than that exchange's own record has. It lies at whichever site of one amorphous patch its own search chose, so a difference from another member can be that of their sites.", "r²SCAN+rVV10": 2.16, "CCSD(T) on a cluster": 2.31, "HSE06-D3(BJ)": 2.24, "rev-vdW-DF2": 2.02, "RPBE": 2.36, "ωB97M-V": 2.27}, {"member": "Si₂Cl₆", "note": "Its own record lists a doubt. Its step draws two distant sites together, and its energies may be far lower at a closer pair. Its first exchange was kept to paired silanols, and so may be at another site than that exchange's own record has. It lies at whichever site of one amorphous patch its own search chose, so a difference from another member can be that of their sites.", "r²SCAN+rVV10": 2.76, "CCSD(T) on a cluster": 2.92, "HSE06-D3(BJ)": 2.96, "rev-vdW-DF2": 2.65, "RPBE": 2.72, "ωB97M-V": 2.84}], "agreement": {"margin": 0.03, "all methods but CCSD(T) on a cluster and RPBE": {"on_each_member's_sign": {"agree": 3, "disagree": 0}, "on_each_pair's_order": {"agree": 3, "disagree": 0}}, "all methods": {"on_each_member's_sign": {"agree": 3, "disagree": 0}, "on_each_pair's_order": {"agree": 3, "disagree": 0}}, "HSE06-D3(BJ) against r²SCAN+rVV10": {"on_each_member's_sign": {"agree": 3, "disagree": 0}, "on_each_pair's_order": {"agree": 3, "disagree": 0}, "mean_difference": 0.123, "mean_absolute_difference_as_percent_of_the_mean_size": 5.4, "mean_absolute_difference_in_changes_between_members_as_percent_of_their_mean_size": 15.0}, "rev-vdW-DF2 against r²SCAN+rVV10": {"on_each_member's_sign": {"agree": 3, "disagree": 0}, "on_each_pair's_order": {"agree": 3, "disagree": 0}, "mean_difference": -0.107, "mean_absolute_difference_as_percent_of_the_mean_size": 4.7, "mean_absolute_difference_in_changes_between_members_as_percent_of_their_mean_size": 8.8}, "ωB97M-V against r²SCAN+rVV10": {"on_each_member's_sign": {"agree": 3, "disagree": 0}, "on_each_pair's_order": {"agree": 3, "disagree": 0}, "mean_difference": 0.0867, "mean_absolute_difference_as_percent_of_the_mean_size": 3.8, "mean_absolute_difference_in_changes_between_members_as_percent_of_their_mean_size": 5.0}, "CCSD(T) on a cluster against r²SCAN+rVV10": {"on_each_member's_sign": {"agree": 3, "disagree": 0}, "on_each_pair's_order": {"agree": 3, "disagree": 0}, "mean_difference": 0.153, "mean_absolute_difference_as_percent_of_the_mean_size": 6.7, "mean_absolute_difference_in_changes_between_members_as_percent_of_their_mean_size": 1.3}, "RPBE against r²SCAN+rVV10": {"on_each_member's_sign": {"agree": 3, "disagree": 0}, "on_each_pair's_order": {"agree": 3, "disagree": 0}, "mean_difference": 0.14, "mean_absolute_difference_as_percent_of_the_mean_size": 7.3, "mean_absolute_difference_in_changes_between_members_as_percent_of_their_mean_size": 37.5}}}, {"quantity": "the reaction energy, in eV", "methods_and_checks": ["Plane-wave PAW DFT on slabs in the DFT code, with no zero-point terms. A learned potential proposed the structures, r²SCAN+rVV10 converged them, and any other method is a single point on those. This sort of step missed our check against measurements. Against 4 measured apparent activation energies, of silanes with silica's OH and of water with Al–CH₃, with zero-point terms added, r²SCAN+rVV10 was off by 0.27 eV on average (31% of their mean size), and too low in 2. On the same structures the error was 0.26 eV (30%) in HSE06-D3(BJ), 0.28 eV (33%) in rev-vdW-DF2, 0.48 eV (56%) in RPBE. Of 5 differences over 0.3 eV between those cases, r²SCAN+rVV10 had the right sign in 3, and was off by 0.45 eV (55%) on average. One reference was measured in supercritical CO₂, and one is our slope through two measured rates. No barrier of a metal precursor, or on a nitride, was checked. As a rough test of energies, one molecule's ligand exchanges in r²SCAN+rVV10 released this share of a whole cycle's measured heat, which includes the film's condensation: 72% for Al₂O₃. RPBE has no dispersion term, so can put a state that dispersion binds, as it does a large adsorbed molecule, far too high. The methods' agreement is therefore also counted without it. A value “on a cluster” is a hybrid's on the slab, corrected to the named method on a cluster that is cut from it, and so isn't independent of that hybrid's."], "members": [{"member": "SiCl₄", "note": "Its own record lists a doubt. Its step draws two distant sites together, and its energies may be far lower at a closer pair. Its first exchange was kept to paired silanols, and so may be at another site than that exchange's own record has. It lies at whichever site of one amorphous patch its own search chose, so a difference from another member can be that of their sites.", "r²SCAN+rVV10": 1.07, "CCSD(T) on a cluster": 0.97, "HSE06-D3(BJ)": 1.15, "rev-vdW-DF2": 1.01, "RPBE": 0.97, "ωB97M-V": 1.0}, {"member": "SiHCl₃", "note": "Its own record lists a doubt. Its step draws two distant sites together, and its energies may be far lower at a closer pair. Its first exchange was kept to paired silanols, and so may be at another site than that exchange's own record has. It lies at whichever site of one amorphous patch its own search chose, so a difference from another member can be that of their sites.", "r²SCAN+rVV10": 1.16, "HSE06-D3(BJ)": 1.25, "rev-vdW-DF2": 1.06, "RPBE": 1.0, "ωB97M-V": 1.1}, {"member": "Si₂Cl₆", "note": "Its own record lists a doubt. Its step draws two distant sites together, and its energies may be far lower at a closer pair. Its first exchange was kept to paired silanols, and so may be at another site than that exchange's own record has. It lies at whichever site of one amorphous patch its own search chose, so a difference from another member can be that of their sites.", "r²SCAN+rVV10": 2.09, "CCSD(T) on a cluster": 2.0, "HSE06-D3(BJ)": 2.24, "rev-vdW-DF2": 2.01, "RPBE": 1.74, "ωB97M-V": 2.06}], "agreement": {"margin": 0.03, "all methods but CCSD(T) on a cluster and RPBE": {"on_each_member's_sign": {"agree": 3, "disagree": 0}, "on_each_pair's_order": {"agree": 3, "disagree": 0}}, "all methods": {"on_each_member's_sign": {"agree": 3, "disagree": 0}, "on_each_pair's_order": {"agree": 2, "disagree": 0, "too_close_to_tell": 1}}, "HSE06-D3(BJ) against r²SCAN+rVV10": {"on_each_member's_sign": {"agree": 3, "disagree": 0}, "on_each_pair's_order": {"agree": 3, "disagree": 0}, "mean_difference": 0.107, "mean_absolute_difference_as_percent_of_the_mean_size": 7.4, "mean_absolute_difference_in_changes_between_members_as_percent_of_their_mean_size": 6.9}, "rev-vdW-DF2 against r²SCAN+rVV10": {"on_each_member's_sign": {"agree": 3, "disagree": 0}, "on_each_pair's_order": {"agree": 3, "disagree": 0}, "mean_difference": -0.08, "mean_absolute_difference_as_percent_of_the_mean_size": 5.6, "mean_absolute_difference_in_changes_between_members_as_percent_of_their_mean_size": 3.9}, "ωB97M-V against r²SCAN+rVV10": {"on_each_member's_sign": {"agree": 3, "disagree": 0}, "on_each_pair's_order": {"agree": 3, "disagree": 0}, "mean_difference": -0.0533, "mean_absolute_difference_as_percent_of_the_mean_size": 3.7, "mean_absolute_difference_in_changes_between_members_as_percent_of_their_mean_size": 3.9}, "RPBE against r²SCAN+rVV10": {"on_each_member's_sign": {"agree": 3, "disagree": 0}, "on_each_pair's_order": {"agree": 2, "disagree": 0, "too_close_to_tell": 1}, "mean_difference": -0.203, "mean_absolute_difference_as_percent_of_the_mean_size": 14.1, "mean_absolute_difference_in_changes_between_members_as_percent_of_their_mean_size": 24.5}, "CCSD(T) on a cluster against r²SCAN+rVV10": {"on_each_member's_sign": {"agree": 2, "disagree": 0}, "on_each_pair's_order": {"agree": 1, "disagree": 0}, "mean_difference": -0.095, "mean_absolute_difference_as_percent_of_the_mean_size": 6.0, "mean_absolute_difference_in_changes_between_members_as_percent_of_their_mean_size": 1.0}}}]}